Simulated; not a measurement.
{"formula": "AgSnSe2", "space_group": "P4/mmm", "property": "electric field gradients and quadrupole couplings", "method": {"name": "r²SCAN", "program": "dft", "known_error": "In our tests on 74 crystals, 83 quadrupole couplings of various elements lay typically 10% from the measured ones, and within 25% four times in five, though small ones can be far off."}, "notes": ["The gradients are for atoms at rest. Vzz is the tensor's principal value of largest size. A site's number counts its element's sites in the structure's order.", "Spin–orbit coupling is left out, which can move the gradients at and beside Sn. In our tests it moved some heavy elements' by next to nothing, and Bi's in Bi₂Se₃ by over half."], "caution": "Some of these results are doubtful; see the notes after them.", "structure": {"cell": {"a": 4.071, "c": 5.632}, "sites": [["Ag", "1a", 0, 0, 0], ["Sn", "1d", 0.5, 0.5, 0.5], ["Se", "1b", 0, 0, 0.5], ["Se", "1c", 0.5, 0.5, 0]], "relaxed_in": "r²SCAN", "starting_structure": "a calculated one from the Open Quantum Materials Database"}, "values": {"sites": {"Ag": {"Vzz_1e21_V_per_m2": 0.75, "asymmetry": 0.0, "Vzz_axis": "along c (towards a neighbouring Se)"}, "Sn": {"Vzz_1e21_V_per_m2": -5.43, "asymmetry": 0.0}, "Se1": {"Vzz_1e21_V_per_m2": -9.24, "asymmetry": 0.0}, "Se2": {"Vzz_1e21_V_per_m2": 18.2, "asymmetry": 0.0}}}, "ground_state": {"method": "r²SCAN", "program": "dft", "energy_above_hull_meV_per_atom": 68, "magnetic_order": "none"}, "notes_on_the_results": {"notes": ["By Löwdin's projections, Ag's d orbitals hold 9.85 electrons, and dxy + dx²−y² − (dxz + dyz)/2 − dz² is +0.01, with z along the axis of Vzz. These counts move charge from anions to cations, so they compare only between sites with like neighbours, and to about 0.03 electron. A positive imbalance makes Vzz more positive, but uneven p orbitals, which aren't counted, often outweigh it.", "At Sn, Se1 and Se2, a coarser mesh of k-points may change the gradient by up to a quarter, or by 0.04 × 10²¹ V/m² where it is small.", "The remaining notes are on the crystal's structure and ground state.", "The crystal lies 68 meV per atom above another structure of this formula, one from the Materials Project in space group R-3m."]}, "run_times": {"this_property": ["r²SCAN single point with electric field gradients (4 atoms, 10,976 k-points): 18 s on 16 vCPUs (Intel Xeon).", "r²SCAN single point with electric field gradients (4 atoms, 3,920 k-points): 49 s on 4 vCPUs (Intel Xeon).", "r²SCAN single point (4 atoms, 2,268 k-points): 37 s on 4 vCPUs (Intel Xeon).", "Together these used 11 vCPU-minutes."]}}